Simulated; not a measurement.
{"material": "amorphous Hf₀.₇Sr₀.₃O₁.₀₃N₀.₄₄ on GaN", "family": "amorphous insulators on GaN and silicon carbide", "design": {"channel": "GaN", "host": "Hf", "guest": "Sr", "share": 0.3, "nitrogen": 0.3}, "what": "one periodic stack of amorphous Hf₀.₇Sr₀.₃O₁.₀₃N₀.₄₄ and GaN(0001), with two interfaces", "formula": "Ga120Hf31Sr13H18N142O51", "method": "Quenched from the melt with the learned potential PET-MAD, and partly relaxed in r²SCAN with the channel's inner planes held. The barriers use this stack's line-up, HSE06 edges for the channel, and dielectric-dependent PBE0 edges for the vibrating glass. The channel is two mirrored halves, whose backs are capped with hydrogen and face each other across a gap.", "check_against_measurements": {"summary": "Barriers for holes were compared with 18 photoemission values from three groups, mostly of simple oxides on GaN. A change of insulator within one group's values was 0.63 eV off, against 1.03 eV for predicting no change, but among the metal oxides alone it was hardly better than predicting no change. Barriers for electrons failed the same check (1.6 eV off, no better than no change), and oxynitrides, the interface's own dipole and the other properties are unchecked.", "properties": {"barrier for holes": {"bar": "missed, with an error in a change of 0.63 eV, where 0.5 was allowed and predicting no change gives 1.03", "least_change_taken_as_resolved": "0.65 eV"}}, "failed": {"barrier for electrons": "an error in a change of 1.63 eV, against a bar of 0.50 and 1.60 for predicting no change"}}, "known_limit": "Against 12 measured cases on GaN and SiC, ten of this method's conduction edges were within about 0.8 eV, as often high as low. MgO's was about 3 eV too low, and that of an oxide of Al and Ti 1.5 eV too high. So a change in the barrier for electrons between insulators was no better than predicting none.", "caveats": ["By our own rule, a cell is partly crystallised if its cations' strongest Bragg peak is over half a perfect crystal's. Glassy ones have 0.15 to 0.4 of it, and some lie between.", "The hybrid's gaps of these glasses can miss those of real films by about 2 eV either way. Silica's is 9.9 eV against a measured 8.9 (Afanas'ev and Stesmans, 2000), and MgO's barriers on GaN are 2.3 eV for holes and 0.1 for electrons, against a measured 1.2 and 2.8 (Supardan and colleagues, 2019)."], "against_photoemission": "This very pair wasn't compared. In the check's HfO₂ on GaN, the barrier for holes is 0.31 eV above the median of 2 series of measurements (whose values span 1.3 eV). Nitrogen moves the valence edge, and this design may miss by another amount.", "quench_ps": 13.8, "partly_crystallised": false, "strongest_bragg_peak_of_the_cations": 0.208, "barriers_ev": {"electrons": 1.356, "holes": -0.227}, "r2scan_gap_at_one_k_point_ev": 1.669, "largest_force_left_ev_angstrom": 0.088, "structure_from_learned_potential": {"lattice_angstrom": [[9.567, 5.524, 0.0], [-9.567, 5.524, 0.0], [0.0, 0.0, 48.382]], "sites_fractional": [["Ga", 0.9921, 0.5074, 0.5812], ["Ga", 0.166, 0.8458, 0.5838], ["Ga", 0.985, 0.9937, 0.5787], ["Ga", 0.1629, 0.3255, 0.5818], ["Ga", 0.3183, 0.6613, 0.5821], ["Ga", 0.3386, 0.1679, 0.5801], ["Ga", 0.5045, 0.501, 0.5742], ["Ga", 0.6588, 0.8301, 0.5821], ["Ga", 0.5022, 0.9938, 0.5803], ["Ga", 0.68, 0.3259, 0.5797], ["Ga", 0.8522, 0.6615, 0.5802], ["Ga", 0.8327, 0.1931, 0.5764], ["N", 0.1605, 0.6737, 0.5675], ["N", 0.3369, 0.0013, 0.5673], ["N", 0.1644, 0.1603, 0.5677], ["N", 0.3322, 0.4957, 0.5687], ["N", 0.4921, 0.8217, 0.5669], ["N", 0.5087, 0.3342, 0.5683], ["N", 0.6772, 0.6693, 0.5696], ["N", 0.8239, 0.0079, 0.5684], ["N", 0.6554, 0.1577, 0.5632], ["N", 0.8281, 0.4941, 0.5636], ["N", 0.9992, 0.8366, 0.5663], ["N", 0.0122, 0.3463, 0.5664], ["Ga", 0.1656, 0.6681, 0.5272], ["Ga", 0.3335, 0.9989, 0.5269], ["Ga", 0.1664, 0.1658, 0.5267], ["Ga", 0.3311, 0.5, 0.5265], ["Ga", 0.4987, 0.832, 0.5268], ["Ga", 0.5016, 0.3315, 0.5261], ["Ga", 0.6705, 0.6691, 0.5264], ["Ga", 0.8314, 0.001, 0.5267], ["Ga", 0.6643, 0.165, 0.5244], ["Ga", 0.8331, 0.4993, 0.5248], ["Ga", 0.0014, 0.8337, 0.5262], ["Ga", 0.0026, 0.3363, 0.526], ["N", 0.0, 0.5, 0.513], ["N", 0.1667, 0.8333, 0.513], ["N", 0.0, 0.0, 0.513], ["N", 0.1667, 0.3333, 0.513], ["N", 0.3333, 0.6667, 0.513], ["N", 0.3333, 0.1667, 0.513], ["N", 0.5, 0.5, 0.513], ["N", 0.6667, 0.8333, 0.513], ["N", 0.5, 0.0, 0.513], ["N", 0.6667, 0.3333, 0.513], ["N", 0.8333, 0.6667, 0.513], ["N", 0.8333, 0.1667, 0.513], ["Ga", 0.0, 0.5, 0.4726], ["Ga", 0.1667, 0.8333, 0.4726], ["Ga", 0.0, 0.0, 0.4726], ["Ga", 0.1667, 0.3333, 0.4726], ["Ga", 0.3333, 0.6667, 0.4726], ["Ga", 0.3333, 0.1667, 0.4726], ["Ga", 0.5, 0.5, 0.4726], ["Ga", 0.6667, 0.8333, 0.4726], ["Ga", 0.5, 0.0, 0.4726], ["Ga", 0.6667, 0.3333, 0.4726], ["Ga", 0.8333, 0.6667, 0.4726], ["Ga", 0.8333, 0.1667, 0.4726], ["N", 0.1667, 0.6667, 0.4593], ["N", 0.3333, 1.0, 0.4593], ["N", 0.1667, 0.1667, 0.4593], ["N", 0.3333, 0.5, 0.4593], ["N", 0.5, 0.8333, 0.4593], ["N", 0.5, 0.3333, 0.4593], ["N", 0.6667, 0.6667, 0.4593], ["N", 0.8333, 1.0, 0.4593], ["N", 0.6667, 0.1667, 0.4593], ["N", 0.8333, 0.5, 0.4593], ["N", 0.0, 0.8333, 0.4593], ["N", 1.0, 0.3333, 0.4593], ["Ga", 0.1667, 0.6667, 0.4189], ["Ga", 0.3333, 1.0, 0.4189], ["Ga", 0.1667, 0.1667, 0.4189], ["Ga", 0.3333, 0.5, 0.4189], ["Ga", 0.5, 0.8333, 0.4189], ["Ga", 0.5, 0.3333, 0.4189], ["Ga", 0.6667, 0.6667, 0.4189], ["Ga", 0.8333, 1.0, 0.4189], ["Ga", 0.6667, 0.1667, 0.4189], ["Ga", 0.8333, 0.5, 0.4189], ["Ga", 0.0, 0.8333, 0.4189], ["Ga", 1.0, 0.3333, 0.4189], ["N", 0.0, 0.5, 0.4056], ["N", 0.1667, 0.8333, 0.4056], ["N", 0.0, 0.0, 0.4056], ["N", 0.1667, 0.3333, 0.4056], ["N", 0.3333, 0.6667, 0.4056], ["N", 0.3333, 0.1667, 0.4056], ["N", 0.5, 0.5, 0.4056], ["N", 0.6667, 0.8333, 0.4056], ["N", 0.5, 0.0, 0.4056], ["N", 0.6667, 0.3333, 0.4056], ["N", 0.8333, 0.6667, 0.4056], ["N", 0.8333, 0.1667, 0.4056], ["Ga", 0.0, 0.5, 0.3652], ["Ga", 0.1667, 0.8333, 0.3652], ["Ga", 0.0, 0.0, 0.3652], ["Ga", 0.1667, 0.3333, 0.3652], ["Ga", 0.3333, 0.6667, 0.3652], ["Ga", 0.3333, 0.1667, 0.3652], ["Ga", 0.5, 0.5, 0.3652], ["Ga", 0.6667, 0.8333, 0.3652], ["Ga", 0.5, 0.0, 0.3652], ["Ga", 0.6667, 0.3333, 0.3652], ["Ga", 0.8333, 0.6667, 0.3652], ["Ga", 0.8333, 0.1667, 0.3652], ["N", 0.1667, 0.6667, 0.352], ["N", 0.3333, 1.0, 0.352], ["N", 0.1667, 0.1667, 0.352], ["N", 0.3333, 0.5, 0.352], ["N", 0.5, 0.8333, 0.352], ["N", 0.5, 0.3333, 0.352], ["N", 0.6667, 0.6667, 0.352], ["N", 0.8333, 1.0, 0.352], ["N", 0.6667, 0.1667, 0.352], ["N", 0.8333, 0.5, 0.352], ["N", 0.0, 0.8333, 0.352], ["N", 1.0, 0.3333, 0.352], ["H", 0.3333, 1.0, 0.3309], ["H", 0.1667, 0.1667, 0.3309], ["H", 0.3333, 0.5, 0.3309], ["H", 0.5, 0.8333, 0.3309], ["H", 0.6667, 0.6667, 0.3309], ["H", 0.6667, 0.1667, 0.3309], ["H", 0.8333, 0.5, 0.3309], ["H", 0.0, 0.8333, 0.3309], ["H", 1.0, 0.3333, 0.3309], ["Ga", 0.9997, 0.5019, 0.0076], ["Ga", 0.1626, 0.8378, 0.0033], ["Ga", 0.0003, 0.0047, 0.0], ["Ga", 0.1667, 0.3311, 0.9986], ["Ga", 0.3313, 0.6672, 0.0], ["Ga", 0.3343, 0.1698, 0.0023], ["Ga", 0.5017, 0.5007, 0.9988], ["Ga", 0.664, 0.8355, 0.9993], ["Ga", 0.4979, 0.0016, 0.0006], ["Ga", 0.6665, 0.3357, 0.9983], ["Ga", 0.8315, 0.6705, 0.0005], ["Ga", 0.8294, 0.1658, 0.9972], ["N", 0.166, 0.6684, 0.0146], ["N", 0.3339, 0.0017, 0.0148], ["N", 0.1651, 0.1676, 0.0138], ["N", 0.3318, 0.4996, 0.0119], ["N", 0.4977, 0.8342, 0.013], ["N", 0.5042, 0.338, 0.014], ["N", 0.6645, 0.6699, 0.0132], ["N", 0.8315, 0.0035, 0.0126], ["N", 0.6669, 0.1685, 0.0123], ["N", 0.8325, 0.5031, 0.0133], ["N", 0.9947, 0.8365, 0.0141], ["N", 0.9975, 0.332, 0.0121], ["Ga", 0.1686, 0.6683, 0.0551], ["Ga", 0.3345, 0.001, 0.0545], ["Ga", 0.1663, 0.1665, 0.0539], ["Ga", 0.3336, 0.4996, 0.0529], ["Ga", 0.5004, 0.8337, 0.0535], ["Ga", 0.5011, 0.3347, 0.0537], ["Ga", 0.6657, 0.6671, 0.0534], ["Ga", 0.8329, 0.0003, 0.0531], ["Ga", 0.6672, 0.1672, 0.053], ["Ga", 0.8309, 0.5002, 0.0544], ["Ga", 0.9986, 0.834, 0.0541], ["Ga", 0.9996, 0.3305, 0.0539], ["N", 0.0, 0.5, 0.0669], ["N", 0.1667, 0.8333, 0.0669], ["N", 0.0, 0.0, 0.0669], ["N", 0.1667, 0.3333, 0.0669], ["N", 0.3333, 0.6667, 0.0669], ["N", 0.3333, 0.1667, 0.0669], ["N", 0.5, 0.5, 0.0669], ["N", 0.6667, 0.8333, 0.0669], ["N", 0.5, 0.0, 0.0669], ["N", 0.6667, 0.3333, 0.0669], ["N", 0.8333, 0.6667, 0.0669], ["N", 0.8333, 0.1667, 0.0669], ["Ga", 0.0, 0.5, 0.1074], ["Ga", 0.1667, 0.8333, 0.1074], ["Ga", 0.0, 0.0, 0.1074], ["Ga", 0.1667, 0.3333, 0.1074], ["Ga", 0.3333, 0.6667, 0.1074], ["Ga", 0.3333, 0.1667, 0.1074], ["Ga", 0.5, 0.5, 0.1074], ["Ga", 0.6667, 0.8333, 0.1074], ["Ga", 0.5, 0.0, 0.1074], ["Ga", 0.6667, 0.3333, 0.1074], ["Ga", 0.8333, 0.6667, 0.1074], ["Ga", 0.8333, 0.1667, 0.1074], ["N", 0.1667, 0.6667, 0.1206], ["N", 0.3333, 1.0, 0.1206], ["N", 0.1667, 0.1667, 0.1206], ["N", 0.3333, 0.5, 0.1206], ["N", 0.5, 0.8333, 0.1206], ["N", 0.5, 0.3333, 0.1206], ["N", 0.6667, 0.6667, 0.1206], ["N", 0.8333, 1.0, 0.1206], ["N", 0.6667, 0.1667, 0.1206], ["N", 0.8333, 0.5, 0.1206], ["N", 0.0, 0.8333, 0.1206], ["N", 1.0, 0.3333, 0.1206], ["Ga", 0.1667, 0.6667, 0.161], ["Ga", 0.3333, 1.0, 0.161], ["Ga", 0.1667, 0.1667, 0.161], ["Ga", 0.3333, 0.5, 0.161], ["Ga", 0.5, 0.8333, 0.161], ["Ga", 0.5, 0.3333, 0.161], ["Ga", 0.6667, 0.6667, 0.161], ["Ga", 0.8333, 1.0, 0.161], ["Ga", 0.6667, 0.1667, 0.161], ["Ga", 0.8333, 0.5, 0.161], ["Ga", 0.0, 0.8333, 0.161], ["Ga", 1.0, 0.3333, 0.161], ["N", 0.0, 0.5, 0.1743], ["N", 0.1667, 0.8333, 0.1743], ["N", 0.0, 0.0, 0.1743], ["N", 0.1667, 0.3333, 0.1743], ["N", 0.3333, 0.6667, 0.1743], ["N", 0.3333, 0.1667, 0.1743], ["N", 0.5, 0.5, 0.1743], ["N", 0.6667, 0.8333, 0.1743], ["N", 0.5, 0.0, 0.1743], ["N", 0.6667, 0.3333, 0.1743], ["N", 0.8333, 0.6667, 0.1743], ["N", 0.8333, 0.1667, 0.1743], ["Ga", 0.0, 0.5, 0.2147], ["Ga", 0.1667, 0.8333, 0.2147], ["Ga", 0.0, 0.0, 0.2147], ["Ga", 0.1667, 0.3333, 0.2147], ["Ga", 0.3333, 0.6667, 0.2147], ["Ga", 0.3333, 0.1667, 0.2147], ["Ga", 0.5, 0.5, 0.2147], ["Ga", 0.6667, 0.8333, 0.2147], ["Ga", 0.5, 0.0, 0.2147], ["Ga", 0.6667, 0.3333, 0.2147], ["Ga", 0.8333, 0.6667, 0.2147], ["Ga", 0.8333, 0.1667, 0.2147], ["N", 0.1667, 0.6667, 0.228], ["N", 0.3333, 1.0, 0.228], ["N", 0.1667, 0.1667, 0.228], ["N", 0.3333, 0.5, 0.228], ["N", 0.5, 0.8333, 0.228], ["N", 0.5, 0.3333, 0.228], ["N", 0.6667, 0.6667, 0.228], ["N", 0.8333, 1.0, 0.228], ["N", 0.6667, 0.1667, 0.228], ["N", 0.8333, 0.5, 0.228], ["N", 0.0, 0.8333, 0.228], ["N", 1.0, 0.3333, 0.228], ["H", 0.3333, 1.0, 0.249], ["H", 0.1667, 0.1667, 0.249], ["H", 0.3333, 0.5, 0.249], ["H", 0.5, 0.8333, 0.249], ["H", 0.6667, 0.6667, 0.249], ["H", 0.6667, 0.1667, 0.249], ["H", 0.8333, 0.5, 0.249], ["H", 0.0, 0.8333, 0.249], ["H", 1.0, 0.3333, 0.249], ["Hf", 0.4234, 0.2581, 0.7797], ["O", 0.8744, 0.9853, 0.8521], ["O", 0.688, 0.6803, 0.9138], ["N", 0.8091, 0.3012, 0.608], ["Hf", 0.9256, 0.7719, 0.7119], ["Hf", 0.2949, 0.3654, 0.7314], ["O", 0.1557, 0.8389, 0.9664], ["O", 0.8395, 0.6923, 0.8577], ["Sr", 0.6292, 0.2962, 0.8741], ["N", 0.531, 0.9958, 0.6193], ["N", 0.0124, 0.3461, 0.9134], ["O", 0.0182, 0.5078, 0.6608], ["O", 0.4694, 0.6683, 0.6683], ["N", 0.0164, 0.7787, 0.6762], ["Hf", 0.2831, 0.7549, 0.8811], ["O", 0.7604, 0.705, 0.799], ["O", 0.3597, 0.5723, 0.7302], ["O", 0.5072, 0.1381, 0.7887], ["N", 0.1827, 0.9188, 0.6223], ["Hf", 0.8284, 0.3329, 0.9304], ["O", 0.6078, 0.7588, 0.8586], ["O", 0.6117, 0.1199, 0.8406], ["N", 0.2084, 0.3921, 0.8421], ["O", 0.3719, 0.7806, 0.8448], ["Sr", 0.5709, 0.7268, 0.7731], ["O", 0.3505, 0.1908, 0.6189], ["N", 0.008, 0.9747, 0.726], ["Hf", 0.1298, 0.7424, 0.6462], ["N", 0.6881, 0.4707, 0.6504], ["Hf", 0.9373, 0.269, 0.7696], ["Hf", 0.2897, 0.8264, 0.9435], ["O", 0.1483, 0.714, 0.9146], ["O", 0.4659, 0.4301, 0.7052], ["N", 0.812, 0.1484, 0.8006], ["Sr", 0.0256, 0.6231, 0.7831], ["O", 0.1019, 0.4561, 0.7863], ["Sr", 0.9714, 0.8858, 0.8227], ["Hf", 0.0151, 0.1814, 0.9328], ["O", 0.3256, 0.1332, 0.8664], ["N", 0.6844, 0.3453, 0.9594], ["O", 0.7158, 0.3548, 0.7083], ["O", 0.822, 0.0652, 0.6799], ["O", 0.5172, 0.5073, 0.9611], ["Sr", 0.9652, 0.4539, 0.7101], ["Hf", 0.7816, 0.0978, 0.8403], ["Hf", 0.1428, 0.0957, 0.6323], ["O", 0.3533, 0.1807, 0.9655], ["N", 0.803, 0.9758, 0.9125], ["Hf", 0.5277, 0.6681, 0.7063], ["O", 0.3262, 0.0104, 0.9197], ["O", 0.1384, 0.2738, 0.6195], ["O", 0.5911, 0.8419, 0.7266], ["N", 0.2798, 0.217, 0.8085], ["O", 0.8924, 0.273, 0.8585], ["O", 0.5147, 0.3382, 0.9152], ["Hf", 0.7804, 0.8291, 0.8807], ["O", 0.9851, 0.0121, 0.9615], ["Hf", 0.9667, 0.6694, 0.8887], ["Hf", 0.077, 0.4111, 0.8729], ["Hf", 0.4017, 0.0444, 0.639], ["N", 0.2775, 0.6492, 0.6204], ["Sr", 0.2479, 0.0103, 0.6982], ["O", 0.3954, 0.6053, 0.8061], ["O", 0.1214, 0.1158, 0.6718], ["Sr", 0.7061, 0.4886, 0.7468], ["N", 0.122, 0.2467, 0.7632], ["O", 0.77, 0.4283, 0.8329], ["O", 0.6733, 0.856, 0.9608], ["N", 0.3294, 0.8566, 0.6622], ["N", 0.9457, 0.6308, 0.6132], ["Hf", 0.5784, 0.3576, 0.6827], ["Hf", 0.4165, 0.6138, 0.8472], ["O", 0.2992, 0.5773, 0.8846], ["Sr", 0.6445, 0.0781, 0.7093], ["Hf", 0.318, 0.2894, 0.8475], ["Hf", 0.9849, 0.1273, 0.7038], ["O", 0.8808, 0.1974, 0.73], ["O", 0.6578, 0.164, 0.9153], ["Hf", 0.7028, 0.2755, 0.8026], ["O", 0.1509, 0.3135, 0.961], ["N", 0.9727, 0.8493, 0.9054], ["Hf", 0.6879, 0.5514, 0.827], ["O", 0.8176, 0.674, 0.9622], ["O", 0.7175, 0.6734, 0.71], ["Sr", 0.2146, 0.4514, 0.6551], ["O", 0.4912, 0.9993, 0.961], ["O", 0.4502, 0.8481, 0.9115], ["N", 0.4723, 0.1546, 0.6748], ["N", 0.8239, 0.4934, 0.9094], ["Hf", 0.6393, 0.9745, 0.9319], ["O", 0.9495, 0.975, 0.6176], ["O", 0.1216, 0.9093, 0.7861], ["Hf", 0.8489, 0.454, 0.6364], ["Hf", 0.4486, 0.7916, 0.6389], ["Sr", 0.3344, 0.5054, 0.9331], ["Hf", 0.6682, 0.5098, 0.9356], ["Hf", 0.1816, 0.0094, 0.8959], ["O", 0.3153, 0.6775, 0.9623], ["Hf", 0.2441, 0.4047, 0.7965], ["O", 0.0748, 0.5872, 0.8667], ["O", 0.6127, 0.4106, 0.7933], ["O", 0.1389, 0.3323, 0.7032], ["Sr", 0.7902, 0.7294, 0.6439], ["Sr", 0.3603, 0.9875, 0.8271], ["O", 0.1716, 0.8577, 0.8675], ["Hf", 0.4864, 0.1837, 0.9405], ["O", 0.4119, 0.4382, 0.7683], ["O", 0.6396, 0.8116, 0.6207], ["N", 0.3159, 0.1735, 0.7428], ["O", 0.1457, 0.1662, 0.9059], ["Hf", 0.8475, 0.8438, 0.9397], ["N", 0.8334, 0.3792, 0.7706], ["O", 0.8295, 0.1684, 0.9577], ["Hf", 0.1274, 0.061, 0.7607], ["N", 0.5027, 0.4667, 0.848], ["O", 0.9577, 0.6493, 0.7368], ["Sr", 0.7906, 0.0713, 0.6325]]}, "structure_after_r2scan": {"lattice_angstrom": [[9.567, 5.524, 0.0], [-9.567, 5.524, 0.0], [0.0, 0.0, 48.382]], "sites_fractional": [["Ga", 0.9935, 0.5085, 0.5816], ["Ga", 0.1677, 0.8462, 0.584], ["Ga", 0.9863, 0.9934, 0.5788], ["Ga", 0.1639, 0.3249, 0.5817], ["Ga", 0.32, 0.661, 0.582], ["Ga", 0.3392, 0.1673, 0.5798], ["Ga", 0.5051, 0.5004, 0.5746], ["Ga", 0.6598, 0.8297, 0.582], ["Ga", 0.5041, 0.9945, 0.5803], ["Ga", 0.6807, 0.3263, 0.5799], ["Ga", 0.8529, 0.6607, 0.5804], ["Ga", 0.8335, 0.193, 0.5766], ["N", 0.1622, 0.674, 0.5675], ["N", 0.3383, 0.0015, 0.5671], ["N", 0.1648, 0.1597, 0.5673], ["N", 0.3329, 0.4949, 0.5682], ["N", 0.4938, 0.822, 0.5667], ["N", 0.509, 0.334, 0.5679], ["N", 0.6776, 0.6686, 0.5693], ["N", 0.825, 0.008, 0.5683], ["N", 0.6575, 0.1589, 0.5631], ["N", 0.829, 0.4939, 0.5636], ["N", 0.0001, 0.836, 0.5663], ["N", 0.0126, 0.3461, 0.5664], ["Ga", 0.1655, 0.6682, 0.5274], ["Ga", 0.3337, 0.9988, 0.527], ["Ga", 0.1664, 0.1657, 0.5268], ["Ga", 0.3313, 0.4999, 0.5266], ["Ga", 0.4987, 0.8321, 0.5269], ["Ga", 0.5018, 0.3316, 0.5263], ["Ga", 0.6707, 0.669, 0.5267], ["Ga", 0.8314, 0.0012, 0.527], ["Ga", 0.6644, 0.1652, 0.5245], ["Ga", 0.8332, 0.4991, 0.525], ["Ga", 0.0015, 0.8336, 0.5264], ["Ga", 0.0028, 0.3366, 0.5263], ["N", 0.0, 0.5, 0.513], ["N", 0.1667, 0.8333, 0.513], ["N", 0.0, 0.0, 0.513], ["N", 0.1667, 0.3333, 0.513], ["N", 0.3333, 0.6667, 0.513], ["N", 0.3333, 0.1667, 0.513], ["N", 0.5, 0.5, 0.513], ["N", 0.6667, 0.8333, 0.513], ["N", 0.5, 0.0, 0.513], ["N", 0.6667, 0.3333, 0.513], ["N", 0.8333, 0.6667, 0.513], ["N", 0.8333, 0.1667, 0.513], ["Ga", 0.0, 0.5, 0.4726], ["Ga", 0.1667, 0.8333, 0.4726], ["Ga", 0.0, 0.0, 0.4726], ["Ga", 0.1667, 0.3333, 0.4726], ["Ga", 0.3333, 0.6667, 0.4726], ["Ga", 0.3333, 0.1667, 0.4726], ["Ga", 0.5, 0.5, 0.4726], ["Ga", 0.6667, 0.8333, 0.4726], ["Ga", 0.5, 0.0, 0.4726], ["Ga", 0.6667, 0.3333, 0.4726], ["Ga", 0.8333, 0.6667, 0.4726], ["Ga", 0.8333, 0.1667, 0.4726], ["N", 0.1667, 0.6667, 0.4593], ["N", 0.3333, 1.0, 0.4593], ["N", 0.1667, 0.1667, 0.4593], ["N", 0.3333, 0.5, 0.4593], ["N", 0.5, 0.8333, 0.4593], ["N", 0.5, 0.3333, 0.4593], ["N", 0.6667, 0.6667, 0.4593], ["N", 0.8333, 1.0, 0.4593], ["N", 0.6667, 0.1667, 0.4593], ["N", 0.8333, 0.5, 0.4593], ["N", 0.0, 0.8333, 0.4593], ["N", 1.0, 0.3333, 0.4593], ["Ga", 0.1667, 0.6667, 0.4189], ["Ga", 0.3333, 1.0, 0.4189], ["Ga", 0.1667, 0.1667, 0.4189], ["Ga", 0.3333, 0.5, 0.4189], ["Ga", 0.5, 0.8333, 0.4189], ["Ga", 0.5, 0.3333, 0.4189], ["Ga", 0.6667, 0.6667, 0.4189], ["Ga", 0.8333, 1.0, 0.4189], ["Ga", 0.6667, 0.1667, 0.4189], ["Ga", 0.8333, 0.5, 0.4189], ["Ga", 0.0, 0.8333, 0.4189], ["Ga", 1.0, 0.3333, 0.4189], ["N", 0.0, 0.5, 0.4056], ["N", 0.1667, 0.8333, 0.4056], ["N", 0.0, 0.0, 0.4056], ["N", 0.1667, 0.3333, 0.4056], ["N", 0.3333, 0.6667, 0.4056], ["N", 0.3333, 0.1667, 0.4056], ["N", 0.5, 0.5, 0.4056], ["N", 0.6667, 0.8333, 0.4056], ["N", 0.5, 0.0, 0.4056], ["N", 0.6667, 0.3333, 0.4056], ["N", 0.8333, 0.6667, 0.4056], ["N", 0.8333, 0.1667, 0.4056], ["Ga", 0.0, 0.5, 0.3652], ["Ga", 0.1667, 0.8333, 0.3652], ["Ga", 0.0, 0.0, 0.3652], ["Ga", 0.1667, 0.3333, 0.3652], ["Ga", 0.3333, 0.6667, 0.3652], ["Ga", 0.3333, 0.1667, 0.3652], ["Ga", 0.5, 0.5, 0.3652], ["Ga", 0.6667, 0.8333, 0.3652], ["Ga", 0.5, 0.0, 0.3652], ["Ga", 0.6667, 0.3333, 0.3652], ["Ga", 0.8333, 0.6667, 0.3652], ["Ga", 0.8333, 0.1667, 0.3652], ["N", 0.1667, 0.6667, 0.352], ["N", 0.3333, 1.0, 0.352], ["N", 0.1667, 0.1667, 0.352], ["N", 0.3333, 0.5, 0.352], ["N", 0.5, 0.8333, 0.352], ["N", 0.5, 0.3333, 0.352], ["N", 0.6667, 0.6667, 0.352], ["N", 0.8333, 1.0, 0.352], ["N", 0.6667, 0.1667, 0.352], ["N", 0.8333, 0.5, 0.352], ["N", 0.0, 0.8333, 0.352], ["N", 1.0, 0.3333, 0.352], ["H", 0.3333, 1.0, 0.3309], ["H", 0.1667, 0.1667, 0.3309], ["H", 0.3333, 0.5, 0.3309], ["H", 0.5, 0.8333, 0.3309], ["H", 0.6667, 0.6667, 0.3309], ["H", 0.6667, 0.1667, 0.3309], ["H", 0.8333, 0.5, 0.3309], ["H", 0.0, 0.8333, 0.3309], ["H", 1.0, 0.3333, 0.3309], ["Ga", 0.0007, 0.5012, 0.0072], ["Ga", 0.1639, 0.8366, 0.0029], ["Ga", 0.0012, 0.0031, 0.9996], ["Ga", 0.1676, 0.3294, 0.998], ["Ga", 0.3324, 0.6655, 0.0], ["Ga", 0.3355, 0.1686, 0.002], ["Ga", 0.5031, 0.4991, 0.9987], ["Ga", 0.6655, 0.8338, 0.9991], ["Ga", 0.4986, 0.9997, 0.0004], ["Ga", 0.6675, 0.3337, 0.9979], ["Ga", 0.8325, 0.6687, 0.0003], ["Ga", 0.83, 0.1636, 0.9968], ["N", 0.1673, 0.6676, 0.0146], ["N", 0.3349, 0.0004, 0.0147], ["N", 0.1662, 0.1664, 0.0136], ["N", 0.3326, 0.4977, 0.012], ["N", 0.4992, 0.8328, 0.013], ["N", 0.5052, 0.3366, 0.0139], ["N", 0.6659, 0.6687, 0.0132], ["N", 0.8329, 0.0022, 0.0125], ["N", 0.6679, 0.1666, 0.0123], ["N", 0.8334, 0.5019, 0.0133], ["N", 0.9959, 0.8353, 0.014], ["N", 0.9985, 0.3308, 0.0117], ["Ga", 0.1686, 0.6682, 0.0548], ["Ga", 0.3346, 0.0009, 0.0543], ["Ga", 0.1664, 0.1663, 0.0536], ["Ga", 0.3336, 0.4992, 0.0527], ["Ga", 0.5006, 0.8337, 0.0533], ["Ga", 0.5013, 0.3345, 0.0535], ["Ga", 0.6658, 0.6671, 0.0532], ["Ga", 0.833, 0.0002, 0.0529], ["Ga", 0.6671, 0.1669, 0.0528], ["Ga", 0.8309, 0.5001, 0.0541], ["Ga", 0.9987, 0.834, 0.0539], ["Ga", 0.9996, 0.3302, 0.0535], ["N", 0.0, 0.5, 0.0669], ["N", 0.1667, 0.8333, 0.0669], ["N", 0.0, 0.0, 0.0669], ["N", 0.1667, 0.3333, 0.0669], ["N", 0.3333, 0.6667, 0.0669], ["N", 0.3333, 0.1667, 0.0669], ["N", 0.5, 0.5, 0.0669], ["N", 0.6667, 0.8333, 0.0669], ["N", 0.5, 0.0, 0.0669], ["N", 0.6667, 0.3333, 0.0669], ["N", 0.8333, 0.6667, 0.0669], ["N", 0.8333, 0.1667, 0.0669], ["Ga", 0.0, 0.5, 0.1074], ["Ga", 0.1667, 0.8333, 0.1074], ["Ga", 0.0, 0.0, 0.1074], ["Ga", 0.1667, 0.3333, 0.1074], ["Ga", 0.3333, 0.6667, 0.1074], ["Ga", 0.3333, 0.1667, 0.1074], ["Ga", 0.5, 0.5, 0.1074], ["Ga", 0.6667, 0.8333, 0.1074], ["Ga", 0.5, 0.0, 0.1074], ["Ga", 0.6667, 0.3333, 0.1074], ["Ga", 0.8333, 0.6667, 0.1074], ["Ga", 0.8333, 0.1667, 0.1074], ["N", 0.1667, 0.6667, 0.1206], ["N", 0.3333, 1.0, 0.1206], ["N", 0.1667, 0.1667, 0.1206], ["N", 0.3333, 0.5, 0.1206], ["N", 0.5, 0.8333, 0.1206], ["N", 0.5, 0.3333, 0.1206], ["N", 0.6667, 0.6667, 0.1206], ["N", 0.8333, 1.0, 0.1206], ["N", 0.6667, 0.1667, 0.1206], ["N", 0.8333, 0.5, 0.1206], ["N", 0.0, 0.8333, 0.1206], ["N", 1.0, 0.3333, 0.1206], ["Ga", 0.1667, 0.6667, 0.161], ["Ga", 0.3333, 1.0, 0.161], ["Ga", 0.1667, 0.1667, 0.161], ["Ga", 0.3333, 0.5, 0.161], ["Ga", 0.5, 0.8333, 0.161], ["Ga", 0.5, 0.3333, 0.161], ["Ga", 0.6667, 0.6667, 0.161], ["Ga", 0.8333, 1.0, 0.161], ["Ga", 0.6667, 0.1667, 0.161], ["Ga", 0.8333, 0.5, 0.161], ["Ga", 0.0, 0.8333, 0.161], ["Ga", 1.0, 0.3333, 0.161], ["N", 0.0, 0.5, 0.1743], ["N", 0.1667, 0.8333, 0.1743], ["N", 0.0, 0.0, 0.1743], ["N", 0.1667, 0.3333, 0.1743], ["N", 0.3333, 0.6667, 0.1743], ["N", 0.3333, 0.1667, 0.1743], ["N", 0.5, 0.5, 0.1743], ["N", 0.6667, 0.8333, 0.1743], ["N", 0.5, 0.0, 0.1743], ["N", 0.6667, 0.3333, 0.1743], ["N", 0.8333, 0.6667, 0.1743], ["N", 0.8333, 0.1667, 0.1743], ["Ga", 0.0, 0.5, 0.2147], ["Ga", 0.1667, 0.8333, 0.2147], ["Ga", 0.0, 0.0, 0.2147], ["Ga", 0.1667, 0.3333, 0.2147], ["Ga", 0.3333, 0.6667, 0.2147], ["Ga", 0.3333, 0.1667, 0.2147], ["Ga", 0.5, 0.5, 0.2147], ["Ga", 0.6667, 0.8333, 0.2147], ["Ga", 0.5, 0.0, 0.2147], ["Ga", 0.6667, 0.3333, 0.2147], ["Ga", 0.8333, 0.6667, 0.2147], ["Ga", 0.8333, 0.1667, 0.2147], ["N", 0.1667, 0.6667, 0.228], ["N", 0.3333, 1.0, 0.228], ["N", 0.1667, 0.1667, 0.228], ["N", 0.3333, 0.5, 0.228], ["N", 0.5, 0.8333, 0.228], ["N", 0.5, 0.3333, 0.228], ["N", 0.6667, 0.6667, 0.228], ["N", 0.8333, 1.0, 0.228], ["N", 0.6667, 0.1667, 0.228], ["N", 0.8333, 0.5, 0.228], ["N", 0.0, 0.8333, 0.228], ["N", 1.0, 0.3333, 0.228], ["H", 0.3333, 1.0, 0.249], ["H", 0.1667, 0.1667, 0.249], ["H", 0.3333, 0.5, 0.249], ["H", 0.5, 0.8333, 0.249], ["H", 0.6667, 0.6667, 0.249], ["H", 0.6667, 0.1667, 0.249], ["H", 0.8333, 0.5, 0.249], ["H", 0.0, 0.8333, 0.249], ["H", 1.0, 0.3333, 0.249], ["Hf", 0.4246, 0.2536, 0.7808], ["O", 0.8753, 0.9769, 0.8516], ["O", 0.6895, 0.6747, 0.9137], ["N", 0.8109, 0.3006, 0.6079], ["Hf", 0.9293, 0.7704, 0.7123], ["Hf", 0.2996, 0.3639, 0.7322], ["O", 0.1578, 0.8346, 0.9661], ["O", 0.8407, 0.6851, 0.8574], ["Sr", 0.624, 0.2859, 0.8739], ["N", 0.5331, 0.9951, 0.6189], ["N", 0.0118, 0.3389, 0.9135], ["O", 0.0232, 0.5103, 0.6607], ["O", 0.471, 0.6661, 0.6682], ["N", 0.0188, 0.781, 0.6763], ["Hf", 0.2838, 0.7474, 0.8813], ["O", 0.7584, 0.6962, 0.7985], ["O", 0.371, 0.5728, 0.7316], ["O", 0.5081, 0.1317, 0.7888], ["N", 0.1832, 0.9163, 0.622], ["Hf", 0.8289, 0.3264, 0.9299], ["O", 0.61, 0.7472, 0.8574], ["O", 0.6149, 0.1138, 0.84], ["N", 0.2093, 0.3881, 0.8417], ["O", 0.3752, 0.7758, 0.8454], ["Sr", 0.5651, 0.7169, 0.7729], ["O", 0.3519, 0.1877, 0.6183], ["N", 0.0147, 0.9747, 0.7254], ["Hf", 0.1301, 0.7415, 0.6472], ["N", 0.689, 0.4689, 0.6497], ["Hf", 0.9391, 0.2647, 0.7695], ["Hf", 0.2919, 0.8214, 0.9434], ["O", 0.1496, 0.709, 0.9147], ["O", 0.468, 0.4277, 0.7047], ["N", 0.8162, 0.1441, 0.8007], ["Sr", 0.0288, 0.6201, 0.7831], ["O", 0.1039, 0.4529, 0.7853], ["Sr", 0.9706, 0.8772, 0.8223], ["Hf", 0.0181, 0.1756, 0.9319], ["O", 0.3326, 0.1264, 0.8661], ["N", 0.687, 0.3409, 0.9593], ["O", 0.7219, 0.3531, 0.7071], ["O", 0.8316, 0.0672, 0.6791], ["O", 0.5186, 0.5031, 0.9613], ["Sr", 0.9712, 0.4515, 0.7107], ["Hf", 0.7835, 0.0907, 0.8402], ["Hf", 0.1454, 0.0943, 0.6325], ["O", 0.356, 0.176, 0.9654], ["N", 0.8066, 0.9714, 0.9123], ["Hf", 0.5324, 0.6646, 0.706], ["O", 0.3279, 0.0051, 0.9196], ["O", 0.1412, 0.2724, 0.619], ["O", 0.5968, 0.8404, 0.7253], ["N", 0.2748, 0.2059, 0.8087], ["O", 0.8956, 0.2668, 0.858], ["O", 0.5144, 0.3327, 0.9155], ["Hf", 0.7812, 0.8215, 0.8802], ["O", 0.9876, 0.0068, 0.9612], ["Hf", 0.9668, 0.6612, 0.8886], ["Hf", 0.0782, 0.405, 0.873], ["Hf", 0.4033, 0.0419, 0.639], ["N", 0.283, 0.6457, 0.6201], ["Sr", 0.2553, 0.0114, 0.6993], ["O", 0.3917, 0.6019, 0.8061], ["O", 0.13, 0.1198, 0.6717], ["Sr", 0.7101, 0.4822, 0.7471], ["N", 0.1241, 0.244, 0.7626], ["O", 0.767, 0.4201, 0.8335], ["O", 0.6741, 0.8505, 0.9607], ["N", 0.3313, 0.8548, 0.662], ["N", 0.9454, 0.6264, 0.6128], ["Hf", 0.5819, 0.3566, 0.6826], ["Hf", 0.4146, 0.6048, 0.8472], ["O", 0.2997, 0.5702, 0.8847], ["Sr", 0.6506, 0.0775, 0.7091], ["Hf", 0.3127, 0.2783, 0.8477], ["Hf", 0.9915, 0.1284, 0.704], ["O", 0.8843, 0.1957, 0.7293], ["O", 0.6577, 0.1574, 0.915], ["Hf", 0.704, 0.2691, 0.8029], ["O", 0.1537, 0.3096, 0.9605], ["N", 0.9745, 0.8433, 0.9049], ["Hf", 0.687, 0.5442, 0.827], ["O", 0.8197, 0.6688, 0.9622], ["O", 0.723, 0.6714, 0.7081], ["Sr", 0.2187, 0.4477, 0.6556], ["O", 0.4926, 0.9947, 0.9612], ["O", 0.4517, 0.8418, 0.9119], ["N", 0.4758, 0.1537, 0.6744], ["N", 0.8212, 0.4848, 0.9089], ["Hf", 0.6428, 0.9698, 0.9318], ["O", 0.9526, 0.9756, 0.6173], ["O", 0.1204, 0.9027, 0.7853], ["Hf", 0.8512, 0.4523, 0.6367], ["Hf", 0.4506, 0.7891, 0.6391], ["Sr", 0.3382, 0.5025, 0.9326], ["Hf", 0.6685, 0.5045, 0.9355], ["Hf", 0.1845, 0.0033, 0.8954], ["O", 0.3156, 0.6721, 0.9625], ["Hf", 0.2428, 0.4001, 0.797], ["O", 0.0761, 0.5808, 0.8666], ["O", 0.6169, 0.405, 0.7931], ["O", 0.1457, 0.3343, 0.7033], ["Sr", 0.7896, 0.7276, 0.6455], ["Sr", 0.3624, 0.9801, 0.8274], ["O", 0.1725, 0.8509, 0.8674], ["Hf", 0.488, 0.1776, 0.9404], ["O", 0.4138, 0.4332, 0.7695], ["O", 0.6415, 0.8112, 0.6203], ["N", 0.3195, 0.172, 0.7431], ["O", 0.1463, 0.1619, 0.9039], ["Hf", 0.8509, 0.8384, 0.9392], ["N", 0.8342, 0.374, 0.7703], ["O", 0.8297, 0.1621, 0.9575], ["Hf", 0.1296, 0.0585, 0.7609], ["N", 0.4984, 0.4551, 0.8471], ["O", 0.9619, 0.646, 0.7363], ["Sr", 0.7923, 0.0692, 0.6324]]}, "definitions": "The barrier for holes is the channel's valence edge less the insulator's, and that for electrons is the insulator's conduction edge less the channel's. By our own rule, the glass's valence edge passes over one filled level for every 20 anions, which in oxides usually puts it 0.2 to 0.7 eV under the highest, and with nitrogen can put it further. Its conduction edge passes over up to as many empty levels that are spread over fewer than ten atoms.", "run_times": ["r²SCAN and HSE06 on the channel's crystal (4 atoms): 11 s on 16 vCPUs (Intel Xeon).", "melt, quench and vibrations of the glass with PET-MAD, 6 runs (99 atoms): 633 to 1,628 s each on 4 vCPUs (AMD EPYC, Intel Xeon).", "r²SCAN relaxation of the glass in the DFT code, 6 runs (99 atoms): 252 to 571 s each on 16 vCPUs (Intel Xeon).", "levels of the glass in the DFT code, once with HSE06 and twice with dielectric-dependent PBE0, 6 runs (99 atoms): 800 to 1,305 s each on 16 vCPUs (Intel Xeon).", "melt and quench of the insulator on the channel with PET-MAD, 10 runs (285 atoms): 949 to 1,520 s each on 16 vCPUs (AMD EPYC).", "r²SCAN relaxation of the stack in the DFT code, 10 runs (375 atoms): 633 to 1,257 s each on 16 vCPUs (Intel Xeon)."]}